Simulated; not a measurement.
{"formula": "In2TeO6", "space_group": "P321", "property": "point defect", "of": {"defect": "Sb on Te's site", "site": ["Te", "1a", 0, 0, 0]}, "method": {"name": "r²SCAN supercell at one k-point, searched from several starting structures in PBEsol, corrected for its size, and set against HSE06's band edges", "program": "VASP 6.6.1, with our DFT code for the band edges and the permittivity, and pydefect 0.10.1 for the correction", "known_error": "Twenty-four acceptors' levels were 0.26 eV from measured ones on average, and mostly too deep, and localised holes were up to 0.8 eV too deep; formation energies were 0.5 eV off for Schottky and Frenkel pairs, nearly all in halides, and a like calculation of neutral oxygen vacancies was 0.8 eV off."}, "notes": ["The remaining notes are on the crystal's structure and ground state.", "The gap of an oxide of Zn, Cd, In or tetravalent Sn in r²SCAN is often half the real one."], "caution": "Some of these results are doubtful; see the notes after them.", "values": {"host_band_gap_eV": 3.09, "stable_charges": [0, -1], "further_charges_may_be_stable": true, "transition_levels": [{"charges": "0/-1", "above_valence_band_eV": 1.1, "below_conduction_band_eV": 1.99, "kind": "hole localised at the defect"}], "formation_energy_with_fermi_level_at_valence_band_top_eV": {"+1": 2.62, "0": 1.94, "-1": 3.04}, "formation_energy_with_fermi_level_in_mid_gap_eV": 1.49, "growth_for_these_energies": {"favours_the_defect": "most", "chemical_potentials_from_elements_at_0_K_eV": {"Sb": -2.96, "Te": -1.68}, "in_equilibrium_with": ["O₂ gas at 1000 K and 1 bar", "solid In₂O₃ from the Materials Project", "solid InSbO₄ from Alexandria"]}, "unpaired_electrons": {"0": 1, "-1": 0}, "capture_of_a_carrier": {"charge_before": 0, "captures": "electron", "zero_phonon_line_eV": 1.99, "relaxation_energy_eV": 1.0, "mean_phonon_energy_meV": 48, "huang_rhys_factor": 20.7, "classical_barrier_to_nonradiative_capture_eV": 0.24, "emission_peak_if_radiative_eV": 0.98, "emission_width_at_300_K_eV": 0.61}}, "structure": {"cell": {"a": 8.923, "c": 4.845}, "sites": [["In", "3e", 0.3698, 0, 0], ["In", "3f", 0.7065, 0, 0.5], ["Te", "1a", 0, 0, 0], ["Te", "2d", "1/3", "2/3", 0.4913], ["O", "6g", 0.0864, 0.2059, 0.2194], ["O", "6g", 0.1285, 0.5887, 0.2677], ["O", "6g", 0.2206, 0.46, 0.7148]], "relaxed_in": "r²SCAN", "starting_structure": "a calculated one from the Materials Project"}, "ground_state": {"method": "r²SCAN", "program": "our DFT code", "energy_above_hull_meV_per_atom": 0, "magnetic_order": "none"}, "notes_on_the_results": {"notes": ["Charges from +1 to −1 were calculated, in a supercell of 81 atoms whose images lie 10.2 Å apart. There, at one mean-value k-point, away from Γ, VASP relaxed ten defect structures with PBEsol, and then, with r²SCAN, the best at each charge that the defect held. A relaxation stops, often at its first step in the second functional, once it is predicted to gain under 4 meV more in the first or 8 meV in the second, and that gain is counted. One that runs out of steps may have up to 50 meV left. The size correction (after Kumagai and Oba) uses a static permittivity of 11.3 to 11.7 by axis. Of two sites it is on the one that is lowest at a charge of −1, by 0.07 eV in PBEsol. Its other charges were started only there, and on another site its levels may differ.", "Aligned by the mean electrostatic potential, HSE06's valence-band top lies 0.82 eV below r²SCAN's, and its conduction-band bottom 0.24 eV above r²SCAN's, whose gap is 2.03 eV with the supercell's settings. These values leave out spin–orbit coupling, which hardly changes the ground state's gap. Unless it is said below, a deep level stays put while those edges move, so its depth changes by that edge's shift.", "At the level (0/−1) the hole is localised on a single O (one with 2 In and 1 Sb neighbours). Its energy is taken from the orbital that it empties, in the distorted cell with that orbital filled, since r²SCAN would spread it out, and moves with the valence-band top from r²SCAN to HSE06. It isn't known whether the defect can turn positive, since no starting structure put a second hole into the first one's distortion.", "At a charge of −1, it has 6 O at 1.97 Å, where Te had 6 O at 1.92 Å. At a charge of 0 the defect has the localised hole. 67% of its orbital is on one O, with 20% on another O nearby. The first O's bond to Sb, of 1.97 Å, lengthens by 0.08 Å, and its 2 bonds to In, of 2.07 to 2.19 Å, lengthen by between 0.07 and 0.11 Å.", "At a charge of +1 it or the atoms near it can rearrange, but the best such structure that was found misses being stable by 0.68 eV where it comes nearest: it has 6 O at 1.90 to 2.05 Å, where Te had 6 O at 1.92 Å, and lies 0.3 Å off the site.", "At a charge of 0 the defect can capture an electron from the conduction-band bottom, which frees 1.99 eV. The atoms then move, by 2.8 amu^½ Å in mass-weighted distance, and give 1.00 eV to phonons, so the emission peaks at 0.98 eV. Of that relaxation, 0.30 eV is the correction for the cell's size, mostly for the ions' polarisation beyond it. The motion and its forces are only those within the cell. By the forces that set off that motion, the phonons' mean energy is 48 meV, and so the Huang–Rhys factor is 21. That makes the band 0.52 eV wide at half its height in the cold, and 0.61 eV at 300 K. The two states' parabolas cross 0.24 eV up, which is the classical barrier to capture without light. Any error in HSE06's gap passes into these energies. Stiff modes rule the phonons' mean energy, so the Huang–Rhys factor is a lower bound. In our tests in GaN, this method's emission peaks were 0.15 to 0.9 eV too low.", "By this method a hole also traps itself in the perfect crystal, by 0.70 eV, so no more than the rest of its depth binds it to the defect.", "O₂ is taken as no richer than at 1000 K and 1 bar, and all else is at 0 K. With the Fermi level less than 0.05 eV below the conduction-band bottom its energy is below zero, so it would form until it had pushed the Fermi level back.", "Only the nearest neighbours are listed, so longer bonds may be left out. HSE06 often makes so wide a gap too narrow, by a few tenths of an eV or, in the widest, by over 2 eV, so levels may lie further from one edge or both than is given, and one just inside the true gap may be missed. The edges' error also passes into the formation energies of charged states, and of those with a shallow or localised carrier.", "The remaining notes are on the crystal's structure and ground state.", "An estimate puts this formula's other structure higher. It rests on a stored DFT result in our DFT code's r²SCAN+rVV10, shifted by a fit to the scale of our DFT code's r²SCAN. Only the shift depends on a structure that a learned potential relaxed."]}, "run_times": {"this_property": ["Our DFT code, r²SCAN single point (27 atoms, 36 k-points): 20 s on 4 vCPUs (Intel Xeon 6975P-C).", "Our DFT code, HSE06 single point with band energies (27 atoms, 36 k-points, bands at 1 k-point): 66 s on 16 vCPUs (AMD EPYC).", "Our DFT code, r²SCAN single point with band energies (27 atoms, 72 k-points, bands at 4 k-points): 27 s on 4 vCPUs (Intel Xeon 6975P-C).", "Our DFT code, r²SCAN DFPT Γ-point phonons, permittivity and Born charges with their ground state (27 atoms, 45 k-points, further k-points of its own for the field's response): 2.2 min on 16 vCPUs (AMD EPYC).", "pydefect, finite-size charge corrections, 13 runs: 2 to 3 s each on 4 vCPUs, summing to 30 s.", "Its runs, timed or not, include those on the perfect crystal, and any on an element, but not those behind its hull of competing phases."]}}